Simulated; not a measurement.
{"property": "capture of carriers at a defect's level", "host": "4H-SiC", "formula": "SiC", "space_group": "P6_3mc", "defect": "Ti on a site of Si next to a vacancy of C", "symbol": "Ti_Si–v_C", "level": "(+1/0)", "lies_on": "the hexagonal site of C and the quasi-cubic site of Si", "series": ["Capture at the levels of Ti_Si–v_C in 4H-SiC", "Capture at the (+1/0) level of Ti_Si in 4H-SiC, alone and with a neighbouring defect", "Capture at the (+1/0) level of v_C in 4H-SiC, alone and with a neighbouring defect"], "method": "Every value is calculated by DFT, and not measured, in our plane-wave PAW DFT code. Each is under its method's name: the screened hybrid HSE06; DD-r²SCAN, which is r²SCAN with a share of 1/ε∞ = 0.151 of unscreened exact exchange; the middle-range hybrid HISS; or plain r²SCAN, whose gap is too narrow. The cell has 160 sites, on r²SCAN's lattice, with a shifted 2×2×2 k-mesh and smooth cutoffs centred on 390 eV (HSE06, DD-r²SCAN, HISS and r²SCAN). Each charge's start came from a search of many sites, shapes and spins in r²SCAN and HSE06, on an earlier build. HSE06 relaxed those starts. To find two states that a downhill path joins, one charge's structure is then given the other charge and relaxed. Each method relaxed both states at those spins, and followed each along the line through the minima, with closed shells kept unpolarised. Lower electronic states were searched for at both minima's structures, and not at the other points. The points take a looser SCF tolerance than the default, which moved a test's energy by under 0.2 meV. Where the carrier leaves its orbital on the defect, the difference of the two curves is extended as a straight line. Levels have Kumagai and Oba's correction (Phys. Rev. B 89, 195205), and count from that method's own band edges. The ions beyond the cell are added, as a second vibration that a point charge displaces, to the relaxation energies, Huang–Rhys factors, light, barriers and cross-sections. Cross-sections follow Alkauskas, Yan and Van de Walle (Phys. Rev. B 90, 075202), on each method's anharmonic curves. All take HSE06's electron–phonon coupling with the bands within 26 meV of the edge, uncorrected for the cell's charge, and a point charge's Sommerfeld factor at HSE06's harmonic mean mass. That analysis is by our own code. There is no spin–orbit coupling, dispersion term, vibrational entropy or narrowing of the gap by vibrations.", "lab_check": {"result": "This kind missed most of the marks that were set before it was compared with measurements. Only its levels passed. The figures are HSE06's, mostly for Si, Ge and GaN, and no gate oxide or silicon nitride was checked.", "levels": "Passed in HSE06 and DD-r²SCAN, and missed in the other two. 55 of 57 were found, and missed by 0.13 eV on average (10% of the gap), and by up to 0.67. DD-r²SCAN's missed by 0.13, HISS's by 0.18 and r²SCAN's by 0.28. Differences within a host missed by 0.14 eV, which is 90% of their mean size, though those over 0.2 eV had the right sign in 93% of pairs. The only three in oxides (Ga₂O₃ and ZnO) were all about 0.4 eV too shallow (34 to 71% of their depth). HSE06's gaps of GaN and AlN are 8% too narrow, and the other hybrids' 5 to 16% too wide. Oxides' gaps may be further off.", "relaxation_energies": "Missed. 20 were too large by 0.17 eV on average (53% of the measured mean), as an offset and not a factor, and the other hybrids' were larger still. In GaN about 0.07 eV of that comes from how the measured ones are defined. Changes within a host were good to 28%, and those over 0.1 eV had the right sign in 96% of pairs. Ten phonon energies were 37% too low, largely as they leave out the ions beyond the cell.", "light": "Missed. All 16 energies were too low, by 0.45 eV on average (17%; DD-r²SCAN's missed by 12% and HISS's by 11%) and by up to 1.3 in ZnO, though changes over 0.2 eV within a host all had the right sign. Ten widths in GaN were within 11% on average, but their order was unreliable.", "cross_sections": "Missed badly. 30 of 44 got a value. The 16 that release under three times their relaxation energy were off by a median factor of 10, and by up to 10⁵. The other 14 were off by a median factor of about 6,000, and by up to 10¹⁰ or more, nearly all too low, as were all 7 at attractive centres.", "barriers": "Missed. The cross-sections' own had a value for only 11, which missed by 0.02 eV on average, or as much as their size. Of the 16 classical barriers on the curves, 8 were under 0.1 eV, and the rest were 0.12 to 2.3 eV. So a high barrier or a small cross-section here doesn't show that the real capture is slow."}, "known_error": "A random sample, of 69 levels of 25 defects, was repeated in HSE06 in a cell about twice as large, at one k-point. In gaps over 2 eV the levels moved by 0.3% of the gap on average, the relaxation energies by 1.5% of their mean and the barriers by 5% of theirs. In narrower gaps those were 1.3%, 7% and 27%, the last mostly in a few cases. Cross-sections typically moved under twofold, but at worst by over 10⁵ (in Ge). By the later, fuller set of those repeats, about one in nine distances between the minima, and one in seven Huang–Rhys factors, moved by 10% or more. Searching 26 crossings in all coordinates changed their barriers by about 20% of their mean, and lowered 5 by over 0.1 eV. In a small cell, VASP's HSE06 repeated 172 sums of the two relaxation energies to 0.3% of their mean in the wider gaps, and to 0.5% in the narrower. In one more it ended in another electronic state, and was 55% higher. A barrier that rests on an extended curve is rough. Searching 61 defects again, with three times the random moves, found a lower state at 7 of their 183 stable charges (4%).", "definitions": "Q is the mass-weighted distance along the straight line from the higher charge's minimum (x = 0) to the lower's (x = 1). A charge's relaxation energy is its energy at the other's structure above its own minimum. Its phonon energy is from the cell's curvature along Q about that minimum, and its Huang–Rhys factor counts the phonons in its relaxation. A barrier on the curves is the least classical energy at which the two states meet, with the carrier at its band's edge. Tunnelling or a crossing off the line can make a real activation energy far lower, and a repulsive centre's field adds to it. Marcus's is (released − λ)²/4λ, for the mean relaxation energy λ, where the two are within twofold. A capture is inverted if it releases more than the final charge's relaxation energy. Light's energies are vertical ones, between the level and that band's edge. They're given where they lie in the gap and both charges keep the carrier on the defect, and don't show that it glows. A width is at half height, for a Gaussian. It takes one vibration along the line for all those in the cell, and so is narrower than they would give wherever soft and stiff ones both take part. A cross-section is for direct capture by many phonons alone, into one final structure, and is the coefficient over √(3kT/m), with the density-of-states mass. It leaves out capture through excited or hydrogen-like states, other vibrations, Auger capture and light, so a real one can be far larger. The carrier is taken to be in its band, though many oxides trap holes by themselves. A host's atom between the sites, with an empty site beside it, has sometimes just swung aside by about 1 Å, with its bonds whole. A small v is a vacancy.", "notes_with_values_in_HSE06_unless_they_name_another_method": ["Some of these results are doubtful; see the notes after them."], "band_gap_eV": {"HSE06": 3.14, "DD-r²SCAN": 3.5, "HISS": 3.68, "r²SCAN": 2.61}, "level_above_valence_band_eV": {"HSE06": 1.35, "DD-r²SCAN": 1.53, "HISS": 1.7, "r²SCAN": 1.01}, "distance_between_the_minima_u½Å": {"HSE06": 1.3, "DD-r²SCAN": 1.29, "HISS": 1.51, "r²SCAN": 1.23}, "longest_move_of_an_atom_Å": {"HSE06": 0.11, "DD-r²SCAN": 0.11, "HISS": 0.12, "r²SCAN": 0.1}, "part_of_each_relaxation_energy_from_ions_beyond_the_cell_eV": 0.09, "states": [{"charge": 1, "net_spin_μB": 1, "structure_in_HSE06": "One Ti lies 0.33 Å from a 4-fold site of Si, with 3 C at 2.00 to 2.13 Å. A 4-fold site of C is empty, 1.62 Å from the Ti.", "relaxation_energy_eV": {"HSE06": 0.46, "DD-r²SCAN": 0.46, "HISS": 0.53, "r²SCAN": 0.42}, "phonon_energy_meV": {"HSE06": 42, "DD-r²SCAN": 43, "HISS": 38, "r²SCAN": 42}, "Huang_Rhys_factor": {"HSE06": 9.6, "DD-r²SCAN": 9.6, "HISS": 12.0, "r²SCAN": 8.6}}, {"charge": 0, "net_spin_μB": 0, "structure_in_HSE06": "One Ti lies 0.42 Å from a 4-fold site of Si, with 3 C at 2.02 to 2.19 Å. A 4-fold site of C is empty, 1.55 Å from the Ti.", "relaxation_energy_eV": {"HSE06": 0.46, "DD-r²SCAN": 0.46, "HISS": 0.58, "r²SCAN": 0.41}, "phonon_energy_meV": {"HSE06": 44, "DD-r²SCAN": 45, "HISS": 44, "r²SCAN": 44}, "Huang_Rhys_factor": {"HSE06": 9.0, "DD-r²SCAN": 9.0, "HISS": 12.0, "r²SCAN": 8.1}}], "electron_capture": {"reaction": "Ti_Si–v_C(+1) + e⁻ → Ti_Si–v_C(0)", "centre": "attractive", "energy_released_eV": {"HSE06": 1.79, "DD-r²SCAN": 1.97, "HISS": 1.98, "r²SCAN": 1.6}, "barrier_rests_on_an_extended_curve_in": "HSE06, DD-r²SCAN, HISS and r²SCAN", "Marcus's_barrier_eV": {"HSE06": 0.98, "DD-r²SCAN": 1.24, "HISS": 0.92, "r²SCAN": 0.84}, "emitted_light_eV": {"HSE06": 1.34, "DD-r²SCAN": 1.51, "HISS": 1.4, "r²SCAN": 1.18}, "its_width_at_0_K_eV": {"HSE06": 0.38, "DD-r²SCAN": 0.38, "HISS": 0.42, "r²SCAN": 0.36}, "absorbed_light_that_frees_the_carrier_eV": {"HSE06": 2.25, "DD-r²SCAN": 2.44, "HISS": 2.51, "r²SCAN": 2.01}, "doubts_on_the_cross_section": "In HSE06 the capture releases over three times its relaxation energy, where one vibration gives far too little, and other routes usually take over. An attractive centre often captures much faster through its hydrogen-like states.", "direct_multiphonon_cross_section_at_300_K_cm²": {"HSE06": 1.4e-20, "DD-r²SCAN": 4.6e-22, "HISS": 7.2e-20, "r²SCAN": 1.1e-19}, "its_range_among_the_hybrids_in_decades": 2.2, "in_HSE06": {"coupling_eV_per_u½Å": 0.051, "coupling_taken_at": "Ti_Si–v_C(0)", "Sommerfeld_factor_at_300_K": 9.5, "coefficient_at_300_K_cm³_per_s": 2.8e-13, "cross_section_cm²": {"150 K": 7.7e-21, "450 K": 4.5e-20}, "its_activation_energy_near_300_K_eV": 0.05}}, "hole_capture": {"reaction": "Ti_Si–v_C(0) + h⁺ → Ti_Si–v_C(+1)", "centre": "neutral", "energy_released_eV": {"HSE06": 1.35, "DD-r²SCAN": 1.53, "HISS": 1.7, "r²SCAN": 1.01}, "Marcus's_barrier_eV": {"HSE06": 0.43, "DD-r²SCAN": 0.62, "HISS": 0.59, "r²SCAN": 0.21}, "emitted_light_eV": {"HSE06": 0.89, "DD-r²SCAN": 1.07, "HISS": 1.17, "r²SCAN": 0.59}, "its_width_at_0_K_eV": {"HSE06": 0.38, "DD-r²SCAN": 0.39, "HISS": 0.4, "r²SCAN": 0.37}, "absorbed_light_that_frees_the_carrier_eV": {"HSE06": 1.8, "DD-r²SCAN": 1.99, "HISS": 2.28, "r²SCAN": 1.42}, "direct_multiphonon_cross_section_at_300_K_cm²": {"HSE06": 1.3e-19, "DD-r²SCAN": 9e-21, "HISS": 3.1e-21, "r²SCAN": 4.6e-18}, "its_range_among_the_hybrids_in_decades": 1.6, "in_HSE06": {"coupling_eV_per_u½Å": 0.0059, "coupling_taken_at": "Ti_Si–v_C(+1)", "Sommerfeld_factor_at_300_K": 1.0, "coefficient_at_300_K_cm³_per_s": 1.2e-12, "cross_section_cm²": {"150 K": 8.1e-20, "450 K": 2.7e-19}, "its_activation_energy_near_300_K_eV": 0.04}}, "agreement_between_methods": {"the_level_lies": {"in the gap's lower half": "HSE06, DD-r²SCAN, HISS and r²SCAN"}, "the_lower_barrier_on_the_curves_is": {"the hole's": "HSE06, DD-r²SCAN and r²SCAN", "neither, within 0.05 eV or both too high": "HISS"}, "the_electron's_capture_is": {"inverted": "HSE06, DD-r²SCAN, HISS and r²SCAN"}, "the_hole's_capture_is": {"inverted": "HSE06, DD-r²SCAN, HISS and r²SCAN"}, "range_of_λ_among_the_hybrids_as_percent_of_its_mean": 20}, "atoms_in_HSE06": {"orbital_that_takes_the_carrier": "By Löwdin's projections at x = 0.5 and one k-point, which can make like atoms differ, it has 33% on Ti1 (mostly d), 21% on Si3 (mostly p), 7% on Si1 (mostly p), 6% on Si2 (mostly p) and 5% on C4 (mostly p), and 5% on the half of the atoms that is furthest from the defect.", "bonds_and_near_distances_that_change_most_Å_from_+1_to_0": ["Si2–Si1 3.119 → 2.920", "Si3–Ti1 2.817 → 2.654", "Si2–Ti1 2.995 → 2.888", "C3–Ti1 2.131 → 2.191", "Si4–C4 1.925 → 1.875", "Si1–C5 1.881 → 1.923", "Si2–C6 1.880 → 1.922", "Si3–C8 1.862 → 1.900", "Si3–C7 1.862 → 1.899"], "shortest_distances_between_a_vacancy's_neighbours_Å": ["Si–Ti 2.82 → 2.65 (3.08 in the perfect crystal)", "Si–Ti 2.99 → 2.89 (3.08 in the perfect crystal)", "Si–Ti 2.99 → 2.89 (3.08 in the perfect crystal)", "Si–Si 3.12 → 2.92 (3.08 in the perfect crystal)", "Si–Si 3.22 → 3.17 (3.08 in the perfect crystal)", "Si–Si 3.22 → 3.18 (3.08 in the perfect crystal)"], "columns": "atom | place at x = 0, in Å from the defect's middle | move to x = 1, in Å | moments at x = 0 and 1, in μB | Bader charges likewise", "nearest_atoms": ["Ti1 | 0.69 -0.40 0.18 | -0.05 0.03 -0.06 | 0.43 0.00 | 1.71 1.68", "Si1 | -0.73 2.22 0.50 | -0.03 -0.09 0.04 | 0.06 0.00 | 2.22 2.11", "Si2 | -2.29 -0.48 0.50 | 0.07 0.08 0.03 | 0.06 0.00 | 2.22 2.11", "Si3 | -0.69 0.39 -2.15 | 0.05 -0.03 0.05 | 0.14 0.00 | 2.09 1.81", "C1 | 2.47 0.43 -0.21 | -0.01 0.00 -0.01 | 0.00 0.00 | -2.60 -2.62", "C2 | 0.86 -2.35 -0.21 | 0.00 0.01 -0.01 | 0.00 0.00 | -2.60 -2.62", "C3 | 0.83 -0.48 2.30 | -0.02 0.01 -0.01 | 0.01 0.00 | -2.64 -2.66", "C4 | 0.88 -0.51 -2.68 | 0.03 -0.02 -0.07 | 0.06 0.00 | -2.82 -2.86", "C5 | 0.84 3.01 -0.18 | -0.03 -0.03 0.01 | 0.00 0.00 | -2.80 -2.78", "C6 | -2.19 -2.23 -0.18 | 0.02 0.04 0.01 | 0.00 0.00 | -2.80 -2.78", "C7 | -0.69 2.17 -2.70 | 0.01 -0.01 -0.01 | 0.01 0.00 | -2.84 -2.85", "C8 | -2.23 -0.49 -2.70 | 0.01 0.00 -0.01 | 0.01 0.00 | -2.84 -2.85", "Si4 | 0.86 -0.50 -4.60 | 0.01 -0.01 -0.01 | 0.02 0.00 | 2.85 2.87"]}, "curves_in_HSE06": {"columns": "x | Q in u½Å | the cell's energy in eV above its own minimum, of Ti_Si–v_C(+1) | of Ti_Si–v_C(0). Brackets mark a point that the curve leaves out, as one charge's electrons are changing their state there or before it, and a dash one that wasn't obtained.", "points": ["-3.01 | -3.91 | 2.730 | –", "-2.08 | -2.70 | 1.318 | (2.781)", "-1.33 | -1.73 | 0.588 | 1.798", "-0.62 | -0.81 | 0.133 | 0.924", "0.00 | 0.00 | 0.000 | 0.368", "0.25 | 0.33 | 0.022 | 0.211", "0.50 | 0.65 | 0.090 | 0.096", "0.75 | 0.98 | 0.205 | 0.024", "1.00 | 1.30 | 0.369 | 0.000", "1.60 | 2.08 | 0.974 | 0.151", "2.19 | 2.85 | 1.863 | 0.617", "2.77 | 3.60 | (3.005) | 1.418", "3.35 | 4.35 | (4.195) | 2.622"]}, "host_crystal": {"primitive_cell_Å": ["3.0779 0.0000 0.0000", "-1.5390 2.6655 0.0000", "0.0000 0.0000 10.0772"], "supercell_matrix": [[0, 4, 0], [2, -1, -1], [-5, -2, 0]], "nearest_image_Å": 12.3, "means_over_directions_in_r²SCAN": {"optical_permittivity": 6.64, "static_permittivity": 10.0, "mean_longitudinal_optical_phonon_meV": 121}, "masses_of_one_band_and_valley_in_HSE06": {"electron": {"density_of_states": 0.35, "harmonic_mean": 0.34}, "hole": {"density_of_states": 1.6, "harmonic_mean": 0.68}}}, "notes_on_the_results": {"notes_with_values_in_HSE06_unless_they_name_another_method": ["In the search for starts Ti_Si–v_C(0) had another spin within 0.1 eV, so its spin is undecided.", "In r²SCAN the search's lowest Ti_Si–v_C(0) had a net spin of 2 μB, but that method's values here are at HSE06's spin.", "At the other charge's structure Ti_Si–v_C(0) has a lower electronic state than the one whose values are given: by 0.11 eV in DD-r²SCAN (net spin 0 μB), 0.14 eV in HISS (net spin 2 μB) and 0.07 eV in r²SCAN (net spin 0 μB)."]}, "run_times": ["HSE06 relaxation and search for lower electronic states in our DFT code, 3 runs (159 atoms): 21 to 29 s each on one H200.", "HSE06 in our DFT code: both charges' relaxations, the points of both curves, and the searches for lower electronic states (159 atoms): 228 s on one H200.", "HSE06 relaxation of the perfect supercell, and band edges in the primitive cell, in our DFT code (160 atoms): 12 s on one H200.", "HSE06 electron–phonon couplings with the band edges in our DFT code (159 atoms): 105 s on one H200.", "DD-r²SCAN in our DFT code: both charges' relaxations, the points of both curves, and the searches for lower electronic states (159 atoms): 275 s on one H200.", "DD-r²SCAN relaxation of the perfect supercell, and band edges in the primitive cell, in our DFT code (160 atoms): 15 s on one H100.", "HISS in our DFT code: both charges' relaxations, the points of both curves, and the searches for lower electronic states (159 atoms): 292 s on one H200.", "HISS relaxation of the perfect supercell, and band edges in the primitive cell, in our DFT code (160 atoms): 33 s on one H200.", "r²SCAN in our DFT code: both charges' relaxations, the points of both curves, and the searches for lower electronic states (159 atoms): 835 s on 32 vCPUs (AMD EPYC).", "r²SCAN relaxation of the perfect supercell, and band edges in the primitive cell, in our DFT code (160 atoms): 17 s on 32 vCPUs (AMD EPYC)."]}